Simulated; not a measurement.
{"formula": "C12H6Cl4", "space_group": "C2/c", "property": "band gap", "method": {"name": "HSE06, without phonons or spin–orbit coupling, but for the values that name the coupling", "program": "dft", "known_error": ""}, "notes": ["Coordinates of k are in the reciprocal axes of the conventional cell."], "structure": {"cell": {"a": 12.914, "b": 7.701, "c": 11.238, "beta": 95.98}, "sites": [["C", "8f", 0.0116, 0.2154, 0.3158], ["C", "8f", 0.0398, 0.2887, 0.9896], ["C", "8f", 0.052, 0.2218, 0.5676], ["C", "8f", 0.0601, 0.2871, 0.113], ["C", "8f", 0.104, 0.1484, 0.3746], ["C", "8f", 0.1241, 0.1513, 0.4984], ["H", "8f", 0.0672, 0.2242, 0.6642], ["H", "8f", 0.132, 0.3422, 0.1545], ["H", "8f", 0.1961, 0.0966, 0.5402], ["Cl", "8f", 0.1323, 0.3737, 0.9043], ["Cl", "8f", 0.1981, 0.0545, 0.2951]], "relaxed_in": "r²SCAN+rVV10", "starting_structure": "a measured one from the Crystallography Open Database"}, "values": {"band_gap_eV": 4.0, "gap_type": "direct", "valence_top_at": "zone-boundary point k = (0.5, 0.5, 0)", "conduction_bottom_at": "zone-boundary point k = (0.5, 0.5, 0)", "least_direct_gap_eV": 4.0, "band_gap_with_spin_orbit_eV": 4.0}, "ground_state": {"method": "r²SCAN+rVV10", "program": "dft", "energy_above_hull_meV_per_atom": 207, "band_gap_eV": 3.22, "magnetic_order": "none"}, "notes_on_the_results": {"notes": ["Spin–orbit coupling doesn't change the gap in r²SCAN on this structure, and so is taken not to change HSE06's.", "The remaining notes are on the crystal's structure and ground state.", "Its volume ends 6% smaller than in the measured structure from which it began. The calculation leaves out thermal and zero-point expansion."]}, "run_times": {"this_property": ["HSE06 single point with band energies (44 atoms, 16 k-points, bands at 3 k-points): 30 s on 16 vCPUs (Intel Xeon).", "r²SCAN single point (44 atoms, 18 k-points): 15 s on 4 vCPUs (AMD EPYC).", "r²SCAN single point (44 atoms, 75 k-points): 19 s on 16 vCPUs (Intel Xeon).", "r²SCAN single point with band energies, 2 runs (44 atoms, 18 k-points): 9 s (bands at 16 k-points) and 16 s (bands at 51 k-points) on 16 vCPUs.", "r²SCAN+SOC single point with band energies (44 atoms, 18 k-points, with a search for the band edges over many further k-points): 20 s on 16 vCPUs (AMD EPYC).", "Together these used 26 vCPU-minutes.", "Of these, the runs added for a study of the band edges with spin–orbit coupling (methods run: r²SCAN, r²SCAN+SOC) used 18 vCPU-minutes.", "A calculation may also rest on runs that weren't added for it."]}}